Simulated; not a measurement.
{"formula": "Cs5BiMo4O16", "space_group": "C2/c", "property": "point defect", "of": {"defect": "Ba on Cs's site", "site": ["Cs", "4e", 0, 0.0606, 0.25]}, "method": {"name": "r²SCAN supercell at one k-point, searched from several starting structures in PBEsol, corrected for its size, and set against HSE06's band edges", "program": "VASP 6.6.1, with our DFT code for the band edges and the permittivity, and pydefect 0.10.1 for the correction"}, "notes": ["The band edges are HSE06's, by our DFT code, 4.9 eV apart. Aligned by the mean electrostatic potential, HSE06's valence-band top lies 0.55 eV below r²SCAN's, and its conduction-band bottom 0.30 eV above r²SCAN's, whose gap is 4.03 eV with the supercell's settings. These values leave out spin–orbit coupling, which narrows the ground state's gap by 0.45 eV. Unless it is said below, a deep level stays put while those edges move, so its depth changes by that edge's shift.", "Only the nearest neighbours are listed, so longer bonds may be left out.", "The remaining notes are on the crystal's structure and ground state.", "With spin–orbit coupling a gap in r²SCAN is usually too narrow, so it needn't be nearer the real one than the gap without."], "caution": "Some of these results are doubtful; see the notes after them.", "values": {"stable_charges": null, "transition_levels": null, "formation_energy_with_fermi_level_at_valence_band_top_eV": null, "formation_energy_with_fermi_level_in_mid_gap_eV": null}, "structure": {"cell": {"a": 8.393, "b": 25.449, "c": 10.475, "beta": 109.98}, "sites": [["Cs", "4e", 0, 0.0606, 0.25], ["Cs", "8f", 0.1106, 0.4405, 0.9434], ["Cs", "8f", 0.121, 0.1879, 0.948], ["Bi", "4e", 0, 0.3043, 0.25], ["Mo", "8f", 0.2094, 0.3122, 0.6386], ["Mo", "8f", 0.2247, 0.0725, 0.6468], ["O", "8f", 0.0027, 0.0753, 0.5799], ["O", "8f", 0.0268, 0.31, 0.4829], ["O", "8f", 0.1084, 0.1792, 0.4024], ["O", "8f", 0.1918, 0.363, 0.7453], ["O", "8f", 0.1893, 0.3658, 0.2648], ["O", "8f", 0.1996, 0.4388, 0.4862], ["O", "8f", 0.2119, 0.4809, 0.2419], ["O", "8f", 0.2284, 0.2511, 0.727]], "relaxed_in": "r²SCAN", "starting_structure": "a calculated one from the Materials Project"}, "ground_state": {"method": "r²SCAN", "program": "our DFT code", "energy_above_hull_meV_per_atom": 0, "magnetic_order": "none"}, "notes_on_the_results": {"notes": ["Charges from +1 to −1 were calculated, in a supercell of 104 atoms whose images lie 11.0 Å apart. There, at one mean-value k-point, away from Γ, VASP relaxed 14 defect structures with PBEsol, and then, with r²SCAN, the best at each charge that the defect held. A relaxation stops, often at its first step in the second functional, once it is predicted to gain under 4 meV more in the first or 8 meV in the second, and that gain is counted. One that runs out of steps may have up to 50 meV left. The size correction (after Kumagai and Oba) uses a static permittivity of 7.6 to 14.1 by axis. Of three sites it is on the one that is lowest at a charge of +1, by 0.27 and 0.35 eV in PBEsol. Its other charges were started only there, and on another site its levels may differ.", "The defect's levels aren't settled, since at a charge of −1 the whole cell rearranged. Started from the same rearrangement, the perfect supercell gains nothing that matters in PBEsol, so the rearrangement is the defect's own, and reaches too far for this cell.", "The study goes on without counting those runs of the defect, so none of the numbers below is settled. As the Fermi level rises through the gap, the defect's charge goes from +1 to 0. (+1/0) lies 3.41 eV above the valence-band top and 1.46 eV below the conduction-band bottom: its electron traps itself on a single Mo (one with 4 O neighbours). That comes from the closed shell's own orbital, counted from the band edge, which avoids the self-interaction that spreads such a carrier. This level moves with that edge, so HSE06's shift is no part of its depth. A missing state could only deepen the donor level.", "At a charge of +1, it has 10 O at 2.78 to 3.30 Å, where Cs had 10 O at 3.04 to 3.47 Å. At a charge of 0 the defect has the trapped electron. 66% of its orbital is on one Mo, with 17% in all on two O nearby. The Mo's 4 bonds to O, of 1.74 to 1.81 Å, lengthen by between 0.03 and 0.09 Å.", "Formation energy, not settled: −0.12 eV with the Fermi level in mid-gap (−2.56 eV at the valence-band top and 0.86 eV at the conduction-band bottom), under the conditions of growth that favour the defect most, with chemical potentials, counted from the elements at 0 K, of −5.28 eV for Ba and −2.37 eV for Cs, in equilibrium with elemental Bi, solid Cs₂MoO₄ from the Materials Project and solid BaMoO₄ from the Materials Project. Where the energy is below zero, the defect would form until it had moved the Fermi level.", "At a charge of 0 the defect can capture a hole from the valence-band top, which frees 3.41 eV. Its luminescence isn't settled, since its levels aren't, so these numbers are only for information. The atoms then move, by 4.3 amu^½ Å in mass-weighted distance, and give 1.17 eV to phonons, so the emission peaks at 2.24 eV. Of that relaxation, 0.29 eV is the correction for the cell's size, mostly for the ions' polarisation beyond it. The motion and its forces are only those within the cell. By the forces that set off that motion, the phonons' mean energy is 71 meV, and so the Huang–Rhys factor is 16. That makes the band 0.68 eV wide at half its height in the cold, and 0.73 eV at 300 K. The two states' parabolas cross 1.1 eV up, which is the classical barrier to capture without light. Any error in HSE06's gap passes into these energies.", "At a charge of −1 at least one starting structure didn't settle, or rearranged the whole cell, and is left out. At a charge of −1 the extra electrons spread widely from each of the search's usual starting structures that settled in PBEsol, whose conduction band lies too low. So four distorted starting structures were relaxed again at a k-point where that band lies 0.15 eV higher. The lowest structure that kept those electrons localised is the best at that charge back at the usual k-point, but its distortion reaches too far for this cell. A DX centre isn't ruled out.", "These further numbers aren't settled. A state at a charge of −1 isn't counted, since the whole cell rearranged. If it is counted, then by r²SCAN's own states, at +1, 0 and −1, without the trapped one, (0/−1) lies 0.74 eV below the conduction-band bottom.", "The remaining notes are on the crystal's structure and ground state.", "The ground state's band edges weren't searched for again with spin–orbit coupling, so its gap with that may be too wide.", "Without spin–orbit coupling, a wide gap in r²SCAN of an oxide of Bi is typically within about 10% of the measured edge of absorption."], "on_the_method": {"known_error": "Twenty donors' levels were 0.15 eV from measured ones on average, but the seven deeper than 0.1 eV were 0.4 off and the worst 1.4; formation energies were 0.5 eV off for Schottky and Frenkel pairs, nearly all in halides, and a like calculation of neutral oxygen vacancies was 0.8 eV off."}}, "run_times": {"this_property": ["Our DFT code, r²SCAN single point (52 atoms, 10 k-points): 12 s on 16 vCPUs (AMD EPYC).", "Our DFT code, HSE06 single point with band energies (52 atoms, 6 k-points, bands at 1 k-point): 6.3 min on 32 vCPUs (Intel Xeon).", "Our DFT code, r²SCAN single point with band energies (52 atoms, 20 k-points, bands at 4 k-points): 53 s on 16 vCPUs (Intel Xeon).", "Our DFT code, r²SCAN DFPT Γ-point phonons, permittivity and Born charges with their ground state (52 atoms, 10 k-points, further k-points of its own for the field's response): 4.5 min on 16 vCPUs (AMD EPYC).", "pydefect, finite-size charge corrections, 23 runs: 2 to 4 s each on 4 vCPUs, summing to 62 s.", "Its runs, timed or not, include those on the perfect crystal, and any on an element, but not those behind its hull of competing phases."]}}